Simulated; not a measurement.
{"formula": "Pt2TlSn", "space_group": "Pmmn", "property": "optical response and colour of a metal", "method": {"name": "r²SCAN", "program": "dft", "known_error": "In our tests on 21 metals, its reflectance near 633 nm missed the measured one by 4 percentage points in the median, but by 19 to 28 in copper, TiN and AuAl₂, and in an earlier test by 38 in VN."}, "notes": ["The spectrum is that of independent particles, without local fields or spin–orbit coupling. The free electrons' damping isn't calculated, but taken as 0.1 eV. The transitions between bands are smeared by 0.1 eV, and their lifetimes, which would smooth peaks and dips, are left out.", "A reflectance is a flat surface's at normal incidence, and the colour is that of its mirror reflection in daylight. They and ε are means over polarisations. The film is free-standing and has that mean ε, and the sunlight is AM1.5G. The sphere is far smaller than the wavelength, and a value for a range is a mean over photon energy.", "The lowest plasmon is taken as the first energy at which ε₁ rises through zero with an ε₂ under 2, or under 5 if that zero is sharp. The strongest peak of energy loss can lie far higher. Over 8 eV ε₁ often grazes zero, so the plasmon can be many eV wide, and another zero could have counted. Its energy hasn't been tested against measurement."], "structure": {"origin_choice": 2, "cell": {"a": 4.135, "b": 5.53, "c": 7.355}, "sites": [["Pt", "4e", 0.25, 0.0007, 0.2319], ["Tl", "2a", 0.25, 0.25, 0.5755], ["Sn", "2b", 0.25, 0.75, 0.9174]], "relaxed_in": "r²SCAN", "starting_structure": "a calculated one from the Alexandria database"}, "values": {"unscreened_plasma_energy_of_free_electrons_eV": 6.36, "least_unscreened_plasma_energy_over_polarisations_eV": 4.93, "polarisation_of_plasmon_and_onset": "along a", "lowest_plasmon_eV": 11.69, "interband_onset_eV": null, "reflectance_percent": {"450 nm": 50, "550 nm": 58, "633 nm": 60, "650 nm": 60}, "permittivity_at_633_nm": {"ε1": -5.8, "ε2": 15}, "interband_ε2": {"0.5 eV": 54, "0.75 eV": 23, "1 eV": 16, "1.25 eV": 17, "1.5 eV": 20, "2 eV": 15, "3 eV": 10, "5 eV": 7.9}, "plasmonic_quality_−ε1/ε2_at_633_nm": 0.37, "colour_CIELAB": {"L*": 81, "a*": -1, "b*": 7, "C*": 7}, "sunlight_absorbed_by_an_opaque_piece_percent": 34, "daylight_through_a_10_nm_film_percent": 30, "width_of_hyperbolic_range_eV": 0.0, "absorption_of_a_small_sphere_in_water_um2_per_um3": {"400 to 700 nm": 18, "700 to 1350 nm": 6.3}, "mean_interband_ε2_from_800_to_2500_nm": 22}, "ground_state": {"method": "r²SCAN", "program": "dft", "energy_above_hull_meV_per_atom": 0, "magnetic_order": "none"}, "notes_on_the_results": {"notes": ["The free electrons' plasma energy is 6.36 eV (7.2 along a, 4.9 along b and 6.7 along c). The plasmon is given for light polarised along a, where the crystal conducts best. That polarisation's ε₁ first rises through zero at 8.97 eV, but with an ε₂ of 2.7 that is too damped to count as a plasmon. With such a loss a zero counts only if its width is under a fifth of its energy, and this one's width is 7.92 eV. The lowest zero that is sharp, or has little loss, is the plasmon at 11.69 eV.", "For light polarised along a, the ε₂ of the transitions between bands is already over 1 at 0.3 eV, the lowest energy that is looked at, so no onset is given. A clear window, in which it stays under 1 just above the plasmon, is looked for only where the plasmon lies under 5 eV.", "At 633 nm, by axis, ε is −12 + 16i along a, 7.6 + 14i along b and −13 + 16i along c. Depending on the polarisation, it reflects 68% along a, 42% along b and 69% along c, a contrast of 27 points.", "Between 0.5 and 5 eV, a small sphere of it in water absorbs with its most prominent peak at 1.54 eV, where its cross-section for each volume is 11 μm² per μm³ and ε is −2.3 + 7.1i for the polarisation that absorbs most. By 5 eV that cross-section has risen further, to 71. The sphere's plasmon needs ε₁ near −3.5 and a small ε₂.", "From 2.51 eV to 4.75 eV, ε₁ is negative for one polarisation and positive for another, and that is the widest of several such stretches. But to count as hyperbolic it has to be larger in size than ε₂ in both, and no such range is 0.05 eV wide. Within that stretch it comes nearest at 3.78 eV, where ε is −4.3 + 7.3i along a, 5.7 + 9.7i along b and −4.2 + 7.5i along c."]}, "run_times": {"this_property": ["r²SCAN single point with independent-particle optics (8 atoms, 360 k-points, 180-point k-mesh for the optics, 135 bands, k·p interpolation between the k-points): 3.4 min on 4 vCPUs (Intel Xeon)."]}}